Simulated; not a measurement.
{"formula": "Ti2IrAu", "space_group": "P4/mmm", "property": "magnetic ordering temperature, exchange couplings and magnons", "method": {"name": "r²SCAN linear response, with a classical Monte Carlo", "program": "The DFT code and UppASD 6.0.2"}, "notes": ["The spins are turned slightly, with all the electrons free to relax, and the energy is mapped on E = −Σ J e·e over pairs of unit vectors, so a positive J favours parallel spins.", "The Curie–Weiss temperature is much rougher than an ordering temperature, and can have the wrong sign where couplings compete.", "A coupling's neighbours are the number of such pairs that an atom of its first site has, on average.", "The values leave out spin–orbit coupling.", "The remaining notes are on the crystal's structure and ground state.", "r²SCAN can give a metal moments that are too large, or that the real one lacks, and can choose the wrong order."], "caution": "Some of these results are doubtful; see the notes after them.", "values": {"neel_temperature_K": 173, "mean_field_temperature_K": 293, "curie_weiss_temperature_K": 188, "model_keeps_the_order": true, "magnon_bandwidth_meV": 505, "fastest_magnon_speed_km_per_s": 22, "slowest_magnon_speed_km_per_s": 18, "mean_spins_with_what_they_induce_μB": {"Ti": 0.69}, "chief_couplings": [{"pair": "Ti–Ti", "distance_Å": 2.91, "neighbours": 4, "spins": "parallel", "J_meV": 20.8}, {"pair": "Ti–Ti", "distance_Å": 3.46, "neighbours": 1, "spins": "opposed", "J_meV": -3.0}, {"pair": "Ti–Ti", "distance_Å": 4.04, "neighbours": 1, "spins": "parallel", "J_meV": -0.9}, {"pair": "Ti–Ti", "distance_Å": 4.12, "neighbours": 4, "spins": "parallel", "J_meV": -2.4}, {"pair": "Ti–Ti", "distance_Å": 5.38, "neighbours": 4, "spins": "opposed", "J_meV": -1.8}, {"pair": "Ti–Ti", "distance_Å": 5.82, "neighbours": 4, "spins": "parallel", "J_meV": -2.6}, {"pair": "Ti–Ti", "distance_Å": 6.51, "neighbours": 8, "spins": "parallel", "J_meV": -0.7}]}, "structure": {"cell": {"a": 2.911, "c": 7.5}, "sites": [["Ti", "2g", 0, 0, 0.2309], ["Ir", "1c", 0.5, 0.5, 0], ["Au", "1d", 0.5, 0.5, 0.5]], "relaxed_in": "r²SCAN", "starting_structure": "a calculated one from the Alexandria database"}, "ground_state": {"method": "r²SCAN", "program": "dft", "energy_above_hull_meV_per_atom": 32, "magnetic_order": "antiferromagnetic"}, "notes_on_the_results": {"notes": ["In this calculation it is a metal. The moment on Au (0.10 μB) counts as induced, and not as a spin. Induced moments are by Hirshfeld's partitioning.", "All of one atom's couplings add up to: Ti +75.7 meV. In such a sum each counts as positive where it favours this order. The model fades them out between 12 and 24 Å, and each sum is of the faded ones, though the chief couplings are given whole. In the model, parallel spins lie 14 meV per spin above this order, with the structure held.", "In the model this order is stable against every small turn, so no spiral, canting or other order lies lower.", "Moments this small change their size as they turn, which the model leaves out, so the temperatures may be wrong by a factor of two or more. Couplings that oppose this order cancel 35% of those that favour it. The Monte Carlo's figure is sensitive to errors in that share.", "The magnons are from linear spin-wave theory without anisotropy. The higher magnons would be broadened by the electrons' spin flips. The model holds these small moments at a fixed size, so its magnons may be far off.", "The response is on a k-mesh of 784 points, with a smearing of 0.1 eV.", "A metal's distant couplings converge slowly. In our test on 142 metals of up to 16 atoms, by the force theorem, a k-mesh 1.5 times as fine, with the couplings faded out by 36 Å, changed the mean-field temperature by a median 1%. It changed those stiffnesses and magnon speeds that we would give as values by a median 3%, and one in ten by over 14%, and it reversed the order's stability against small turns in 9 of the metals."]}, "run_times": {"this_property": ["r²SCAN single point (8 atoms, 128 k-points, spin-polarised, light settings): 11 s on 4 vCPUs (AMD EPYC).", "r²SCAN single point with exchange couplings (8 atoms, 784 k-points, spin-polarised): 32 min on 8 vCPUs (Intel Xeon).", "UppASD, classical Heisenberg Monte Carlo temperature scan with the model's ground state and spin waves (4 spins and 3,728 couplings per cell, supercells of some thousands of spins): 8.4 min on 4 vCPUs (AMD EPYC).", "Together these used 4.9 vCPU-hours."]}}